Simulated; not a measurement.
{"formula": "Rb2Mg3ScF12", "space_group": "R-3m", "property": "electric field gradients and quadrupole couplings", "method": {"name": "r²SCAN", "program": "dft", "known_error": "In our tests on 74 crystals, none a known magnet or with a U, 83 quadrupole couplings lay typically 10% from the measured ones, but small ones can be far off, and in four salts with nearly degenerate d orbitals Fe's Mössbauer splittings were mostly 1.6 to 3 times too large."}, "notes": ["The gradients are for atoms at rest. Vzz is the tensor's principal value of largest size. A coupling is the size of eQVzz/h, for the isotope's tabulated quadrupole moment Q (Stone, IAEA, INDC(NDS)-0833, 2021). A site's number counts its element's sites in the structure's order.", "The gradients are those of the magnetic state, whose order, uneven filling of the orbitals or slight distortion can give a site a gradient or an asymmetry that the structure's symmetry forbids. Where it makes a site's atoms differ, the largest is given. An NQR line leaves out the hyperfine field of that order, which would split it.", "The remaining notes are on the crystal's structure and ground state.", "r²SCAN can give a metal moments that are too large, or that the real one lacks, and can choose the wrong order."], "caution": "Some of these results are doubtful; see the notes after them.", "structure": {"cell": {"a": 7.286, "c": 18.214}, "sites": [["Rb", "6c", 0, 0, 0.3803], ["Mg", "9d", 0.5, 0, 0.5], ["Sc", "3a", 0, 0, 0], ["F", "18h", 0.13, 0.87, 0.1883], ["F", "18h", 0.1328, 0.8672, 0.9393]], "relaxed_in": "r²SCAN", "starting_structure": "a calculated one from the Alexandria database"}, "values": {"sites": {"Rb": {"Vzz_1e21_V_per_m2": -0.03}, "Mg": {"Vzz_1e21_V_per_m2": 0.61, "asymmetry": 0.52, "isotope": "25Mg", "quadrupole_coupling_size_MHz": 2.95, "highest_NQR_line_MHz": 0.844}, "Sc": {"Vzz_1e21_V_per_m2": 1.38, "asymmetry": 0.0, "Vzz_axis": "along c", "isotope": "45Sc", "quadrupole_coupling_size_MHz": 7.34, "highest_NQR_line_MHz": 1.57}, "F1": {"Vzz_1e21_V_per_m2": 5.64, "asymmetry": 0.77}, "F2": {"Vzz_1e21_V_per_m2": 2.64, "asymmetry": 0.35}}}, "ground_state": {"method": "r²SCAN", "program": "dft", "energy_above_hull_meV_per_atom": 59, "magnetic_order": "ferromagnetic", "kind_of_order_is_decided_in_this_method": false}, "notes_on_the_results": {"notes": ["At Rb, Mg, F1 and F2, a coarser mesh of k-points may change the gradient by up to a quarter, or by 0.04 × 10²¹ V/m² where it is small.", "At Rb the asymmetry comes out as 0.00, and 87Rb's coupling and highest NQR line as 0.112 and 0.056 MHz. Only Vzz is given as a value, and it shows only that the gradient is near zero, since in a metal so small a one may be mostly the k-mesh's noise.", "The remaining notes are on the crystal's structure and ground state.", "The magnetic order is undecided, since a rougher run with opposed spins, which are slight within the atomic spheres, ended near or below parallel spins and wasn't followed up.", "The ground state's Fermi level lies about 0.1 eV below a gap of about 7.3 eV, with 1 hole between them for every 18 atoms. The crystal's carriers and moments are those of holes in its anions' p bands. A functional without exact exchange spreads such holes too far, and so can a hybrid on the same symmetric structure. A real crystal would probably trap them, on single anions or in bonds between two, and not be a magnetic metal."]}, "run_times": {"this_property": ["r²SCAN single point with electric field gradients, 2 runs (18 atoms, spin-polarised): 28 s (7×7×7 k-mesh) and 53 s (9×9×9 k-mesh) on 16 vCPUs (Intel Xeon)."]}}